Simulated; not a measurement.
{"formula": "Ca2Cu4GeP3", "space_group": "P-4m2", "property": "optical response and colour of a metal", "method": {"name": "r²SCAN", "program": "dft", "known_error": "In our tests on 21 metals, its reflectance near 633 nm missed the measured one by 4 percentage points in the median, but by 19 to 28 in copper, TiN and AuAl₂, and in an earlier test by 38 in VN."}, "notes": ["The spectrum is that of independent particles, without local fields or spin–orbit coupling. The free electrons' damping isn't calculated, but taken as 0.1 eV. The transitions between bands are smeared by 0.1 eV, and their lifetimes, which would smooth peaks and dips, are left out.", "A reflectance is a flat surface's at normal incidence, and the colour is that of its mirror reflection in daylight. They and ε are means over polarisations. The film is free-standing and has that mean ε, and the sunlight is AM1.5G. The sphere is far smaller than the wavelength, and a value for a range is a mean over photon energy. The dip is the lowest clear local minimum from 390 to 750 nm, and its place is only rough.", "r²SCAN puts the filled d bands of Cu too high, so any transitions from them begin too low, in a true metal by some tenths of an eV.", "The lowest plasmon is taken as the first energy at which ε₁ rises through zero with an ε₂ under 2, or under 5 if that zero is sharp. The strongest peak of energy loss can lie far higher. Over 8 eV ε₁ often grazes zero, so the plasmon can be many eV wide, and another zero could have counted. Its energy hasn't been tested against measurement."], "structure": {"cell": {"a": 3.987, "c": 10.06}, "sites": [["Ca", "2g", 0, 0.5, 0.2389], ["Cu", "1a", 0, 0, 0], ["Cu", "1b", 0.5, 0.5, 0], ["Cu", "2g", 0, 0.5, 0.6399], ["Ge", "1c", 0.5, 0.5, 0.5], ["P", "1d", 0, 0, 0.5], ["P", "2g", 0, 0.5, 0.867]], "relaxed_in": "r²SCAN", "starting_structure": "a calculated one from the Alexandria database"}, "values": {"unscreened_plasma_energy_of_free_electrons_eV": 3.43, "least_unscreened_plasma_energy_over_polarisations_eV": 1.86, "polarisation_of_plasmon_and_onset": "across c", "lowest_plasmon_eV": 16.25, "interband_onset_eV": null, "reflectance_percent": {"450 nm": 37, "550 nm": 35, "633 nm": 42, "650 nm": 45}, "permittivity_at_633_nm": {"ε1": 3.3, "ε2": 6.0}, "dip_in_reflectance": {"wavelength_nm": 520, "reflectance_percent": 34}, "interband_ε2": {"0.5 eV": 69, "0.75 eV": 39, "1 eV": 20, "1.25 eV": 17, "1.5 eV": 10, "2 eV": 6.0, "3 eV": 13, "5 eV": 8.3}, "colour_CIELAB": {"L*": 67, "a*": 6, "b*": -1, "C*": 6}, "sunlight_absorbed_by_an_opaque_piece_percent": 50, "daylight_through_a_10_nm_film_percent": 47, "width_of_hyperbolic_range_eV": 0.0, "absorption_of_a_small_sphere_in_water_um2_per_um3": {"400 to 700 nm": 16, "700 to 1350 nm": 6.7}, "mean_interband_ε2_from_800_to_2500_nm": 28}, "ground_state": {"method": "r²SCAN", "program": "dft", "energy_above_hull_meV_per_atom": 43, "magnetic_order": "none"}, "notes_on_the_results": {"notes": ["The free electrons' plasma energy is 3.43 eV (4.0 across c and 1.9 along c). The plasmon is given for light polarised across c, where the crystal conducts best. That polarisation's ε₁ first rises through zero at 2.11 eV, but with an ε₂ of 6.7 that is too damped to count as a plasmon. The lowest zero that is sharp, or has little loss, is the plasmon at 16.25 eV.", "Up to 8 eV, the mean ε₂ of the transitions between bands has local peaks of 14 at 3.5 eV and 7.0 at 7.0 eV. For light polarised across c, the ε₂ of the transitions between bands is already over 1 at 0.3 eV, the lowest energy that is looked at, so no onset is given. A clear window, in which it stays under 1 just above the plasmon, is looked for only where the plasmon lies under 5 eV.", "At 633 nm, by axis, ε is −2.5 + 6.6i across c and 15 + 4.8i along c. Depending on the polarisation, it reflects 45% across c and 36% along c, a contrast of 9 points.", "Between 0.5 and 5 eV, a small sphere of it in water absorbs with its most prominent peak at 1.95 eV, where its cross-section for each volume is 22 μm² per μm³ and ε is −2.7 + 6.6i for the polarisation that absorbs most. By 5 eV that cross-section has risen further, to 62. The sphere's plasmon needs ε₁ near −3.5 and a small ε₂.", "From 0.90 eV to 2.10 eV, ε₁ is negative for one polarisation and positive for another, and that is the widest of several such stretches. But to count as hyperbolic it has to be larger in size than ε₂ in both, and no such range is 0.05 eV wide. Within that stretch it comes nearest at 1.48 eV, where ε is −13 + 14i across c and 8.7 + 5.6i along c."]}, "run_times": {"this_property": ["r²SCAN single point with independent-particle optics (10 atoms, 384 k-points, 192-point k-mesh for the optics, 122 bands, k·p interpolation between the k-points): 84 s on 4 vCPUs (AMD EPYC)."]}}